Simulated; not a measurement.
{"formula": "GaAlSb2", "space_group": "P-4m2", "property": "a dopant's or impurity's charge states, levels and formation energy", "of": {"defect": "V on Ga's site"}, "series": ["Guests on Ga's site in GaAlSb2 (P-4m2)", "V on Ga's site in different crystals"], "results": {"r²SCAN+rVV10": {"method": {"name": "r²SCAN+rVV10 supercell at one k-point, searched from several starting structures in PBEsol, corrected for its size, and set against HSE06's band edges, with the energies of the states that are stable or nearly so from a larger supercell of 96 atoms at four k-points", "program": "VASP 6.6.1 for the supercells and the alignment of the band edges, and our DFT code for the host's permittivities, gap in HSE06 and competing phases, with our own scripts for the search, the relaxations and the size correction", "known_error": "As it's run here, against 45 measured levels of 3d metals on a site (19 in Si or Ge), this method was 0.21 eV off on average, or 17% of the gap (101% at worst), and mostly too high, where guessing mid-gap is 24% off. Any that it didn't find in the gap (8) count as at its edge. That missed our pass mark, since it often mistook the change from one guest to another. As it's run here, 30 levels of 3d metals were 0.19 eV from measured ones on average, or 22% of their mean depth, and mostly too high. Any that it didn't find in the gap (1) count as at its edge. The tests of the method as it's run here weren't blind: the calculation, and our rules for which values count, were refined after results on those cases had been seen, though nothing was fitted to them. With earlier builds and no larger supercell, a blind test passed our mark on 28 levels of Ti to Cu, nearly all in tetrahedral semiconductors, whose depths were 0.18 eV from measured ones on average (21% of the mean depth), though both in gaps of over 3.5 eV were 0.8 eV too high. Formation energies were checked only for 8 interstitial 3d metals in Si, and were 0.43 eV (16%) from measured ones on average, and mostly too low.", "formation_energies": "They are VASP's, all lowered by 0.02 eV, which is our DFT code's difference from it on single points at a charge of 0, each with its own elements. That is because VASP's PAW files here are lighter."}, "values": {"host_band_gap_in_HSE06_eV": 1.09, "stable_charges": [0, -1], "further_charges_may_be_stable": true, "transition_levels": [{"charges": "0/-1", "above_valence_band_eV": 0.97, "below_conduction_band_eV": 0.12}], "formation_energy_with_fermi_level_at_valence_band_top_eV": {"0": 1.35, "-1": 2.33, "-2": 4.02}, "formation_energy_with_fermi_level_in_mid_gap_eV": 1.35, "growth_for_these_energies": {"favours_the_defect": "most", "chemical_potentials_from_elements_at_0_K_eV": {"V": -0.42, "Ga": -0.28}, "in_equilibrium_with": ["solid GaSb from the Materials Project", "solid V₃Sb₄ from Alexandria", "solid V₂Ga₅ from the Materials Project"]}, "unpaired_electrons": {"0": 2, "-1": 3}}, "bader_charges": {"method": "Bader's partition of r²SCAN+rVV10's density in our DFT code, on VASP's structures and spins, in units of e. They are usually much smaller than formal charges.", "by_the_cell's_charge": {"0": {"guest": 1.04, "atom_that_it_replaces": 0.4, "nearest_neighbours": [{"element": "Sb", "count": 4, "mean_charge": -1.29, "in_the_perfect_crystal": -1.12}]}, "−1": {"guest": 0.96, "atom_that_it_replaces": 0.4, "nearest_neighbours": [{"element": "Sb", "count": 4, "mean_charge": -1.35, "in_the_perfect_crystal": -1.12}]}}}, "second_code": {"method": "Our DFT code repeated the stable states in r²SCAN+rVV10 as single points on VASP's structures and spins, with its own PAW files and its own energies of the elements. It then searched each for a lower electronic state, with the spin free and the atoms held. The structures, the band edges, any change in a larger supercell and any hydrogen-like estimate are taken from the first calculation, so those aren't checked.", "levels_above_valence_band": {"(0/−1)": {"VASP_eV": 0.97, "dft_eV": 0.97, "difference_as_percent_of_the_gap": 0.1}}, "formation_energy_from_the_elements_in_mid_gap": {"VASP_eV": 1.23, "dft_eV": 1.21, "difference_as_percent": -1.9}, "search_by_charge": {"0": "It found no state more than 0.05 eV lower.", "−1": "It found no state more than 0.05 eV lower."}}}, "HSE06": {"method": {"name": "HSE06 supercell at one k-point, with the atoms relaxed from where r²SCAN+rVV10 left them after a search in PBEsol, and corrected for its size, with r²SCAN+rVV10's changes of energy in a larger supercell of 96 atoms at four k-points", "program": "Our DFT code, after the semilocal runs in VASP 6.6.1, with our own scripts for the search, the relaxations and the size correction", "known_error": "As it's run here, against 45 measured levels of 3d metals on a site (19 in Si or Ge), this method was 0.18 eV off on average, or 16% of the gap (101% at worst), where guessing mid-gap is 24% off. Any that it didn't find in the gap (7) count as at its edge. That missed our pass mark, since it often mistook the change from one guest to another. As it's run here, 30 levels of 3d metals were 0.18 eV from measured ones on average, or 21% of their mean depth. Any that it didn't find in the gap (5) count as at its edge. The tests of the method as it's run here weren't blind: the calculation, and our rules for which values count, were refined after results on those cases had been seen, though nothing was fitted to them."}, "values": {"host_band_gap_eV": 1.09, "stable_charges": [0, -1], "transition_levels": [{"charges": "0/-1", "above_valence_band_eV": 0.74, "below_conduction_band_eV": 0.35}], "capture_of_a_carrier": {"check_of_the_relaxation_energy": {"method": "r²SCAN+rVV10 in VASP, on its own structures, corrected for each cell's size", "in_the_first_supercell_at_one_k_point_eV": 0.12, "in_96_atoms_with_four_k_points_eV": 0.13}, "charge_before": -1, "captures": "hole", "zero_phonon_line_eV": 0.74, "relaxation_energy_eV": 0.14, "mean_phonon_energy_meV": 20, "huang_rhys_factor": 7.0, "classical_barrier_to_nonradiative_capture_eV": 0.63, "emission_peak_if_radiative_eV": 0.6, "emission_width_at_300_K_eV": 0.21}}, "second_code": {"method": "For a random sample, VASP repeated this study in HSE06 with its own PAW files, from the same structures of r²SCAN's, which it relaxed. It shares the host's gap, the step from the supercell's k-point to the valence-band top, the permittivity and r²SCAN's changes in a larger supercell. It tried only the spins that r²SCAN had, and made no search for a lower state.", "levels_above_valence_band": {"(0/−1)": {"dft_eV": 0.74, "VASP_eV": 0.78, "difference_as_percent_of_the_gap": 3.6}}, "formation_energy_from_the_elements_in_mid_gap": {"dft_eV": 0.7, "VASP_eV": 0.67, "difference_as_percent": -4.6}}}, "DD-RSH-CAM": {"method": {"name": "DD-RSH-CAM supercell at one k-point, with the atoms relaxed from where r²SCAN+rVV10 left them after a search in PBEsol, and corrected for its size, with r²SCAN+rVV10's changes of energy in a larger supercell of 96 atoms at four k-points", "program": "Our DFT code, after the semilocal runs in VASP 6.6.1, with our own scripts for the search, the relaxations and the size correction", "known_error": "As it's run here, against 42 measured levels of 3d metals on a site (19 in Si or Ge), this method was 0.23 eV off on average, or 19% of the gap (89% at worst), where guessing mid-gap is 24% off. Any that it didn't find in the gap (7) count as at its edge. That missed our pass mark, since it often mistook the change from one guest to another. It gave no value for 3 more. As it's run here, 27 levels of 3d metals were 0.44 eV from measured ones on average, or 51% of their mean depth. We count that as a miss. Any that it didn't find in the gap (7) count as at its edge. It gave no value for 3 more, which may be the harder ones. The tests of the method as it's run here weren't blind: the calculation, and our rules for which values count, were refined after results on those cases had been seen, though nothing was fitted to them."}, "values": {"host_band_gap_eV": 1.16, "stable_charges": [0, -1], "transition_levels": [{"charges": "0/-1", "above_valence_band_eV": 0.5, "below_conduction_band_eV": 0.66}], "capture_of_a_carrier": {"charge_before": 0, "captures": "electron", "zero_phonon_line_eV": 0.66, "relaxation_energy_eV": 0.17, "mean_phonon_energy_meV": 20, "huang_rhys_factor": 8.4, "classical_barrier_to_nonradiative_capture_eV": 0.36, "emission_peak_if_radiative_eV": 0.49, "emission_width_at_300_K_eV": 0.22}}, "second_code": {"method": "For a random sample, VASP repeated this study in DD-RSH-CAM with its own PAW files, from the same structures of r²SCAN's, which it relaxed. It shares the host's gap, the step from the supercell's k-point to the valence-band top, the permittivity and r²SCAN's changes in a larger supercell. It tried only the spins that r²SCAN had, and made no search for a lower state."}}}, "agreement": "The functionals r²SCAN+rVV10, HSE06 and DD-RSH-CAM agree that this defect can turn negative (an acceptor level), and that it is stable at a charge of 0 and −1. A level counts here however deep it is, and needn't dope the crystal. Further charges may be stable in r²SCAN+rVV10. The one level that can be compared is (0/−1): r²SCAN+rVV10, HSE06 and DD-RSH-CAM put it 89%, 68% and 43% of the way up their gaps, and differ by 46% of the gap. These results aren't independent: the hybrids start from r²SCAN+rVV10's structures and spins, or from each other's, and try no other charge, and r²SCAN+rVV10 takes HSE06's band edges.", "formation_energy_from_the_elements_in_mid_gap": {"about": "The guest comes from its element at 0 K, and any atom that it replaces returns to its own, so no compound limits their chemical potentials. The Fermi level is in the middle of HSE06's gap, and each method has its own lowest charge there. The elements have r²SCAN's structures and magnetic orders in each method, but for weak moments and moves worth under 0.05 eV, and any change that r²SCAN found in a larger supercell is added in each. Unless it's noted otherwise, the r²SCAN and rev-vdW-DF2 values are VASP's, shifted by our DFT code's difference from it on single points in r²SCAN. The HSE06 value comes from the same code and supercells as its levels, with no dispersion forces. The rev-vdW-DF2 value comes from single points in VASP on r²SCAN's structures and spins, at each charge within 0.5 eV of the lowest in r²SCAN. HSE06's and rev-vdW-DF2's formation energies haven't been checked against measurements. HSE06's value rests on elemental V, and a hybrid is poorly suited to a metal with partly filled d bands.", "r²SCAN+rVV10": {"program": "VASP, shifted towards our DFT code", "charge": 0, "energy_eV": 1.21}, "HSE06": {"program": "our DFT code", "charge": 0, "energy_eV": 0.7, "by_charge_with_fermi_level_at_valence_band_top_eV": {"0": 0.7, "−1": 1.44}}, "rev-vdW-DF2": {"program": "VASP, shifted towards our DFT code", "charge": 0, "energy_eV": 1.67}, "agreement": {"on_the_sign": "they agree", "spread_eV": 0.97, "spread_as_percent_of_the_mean_size": 81}}, "explaining_quantities": {"about": "These are for the first supercell, and the charges that came out stable, except those whose energy is only an estimate. Each functional relaxes from the last one's structure, and stops once it's predicted to gain under 8 meV more (16 in r²SCAN, after its first step), so distances may be a few hundredths of an Å off its own minimum, or still the last one's. One k-point can split bonds that should be equal, by as much as 6% for a soft centre in a narrow gap, and so a splitting of that size doesn't show a real distortion. A guest's move off its site may be false too. Orbitals are Kohn–Sham ones at the supercell's one k-point, which misses the band edges, and count from that functional's own valence-band top with no correction for the cell's charge, so they aren't transition levels. The nearest atoms needn't all be bonded.", "host_band_edges_on_r²SCAN+rVV10's_structure_with_the_mean_potentials_aligned": {"r²SCAN+rVV10": {"valence_band_top_eV": 0.0, "conduction_band_bottom_eV": 0.73}, "HSE06": {"valence_band_top_eV": -0.23, "conduction_band_bottom_eV": 0.86}}, "host_static_permittivity_in_r²SCAN_principal_values": [13.6, 13.6, 13.6], "r²SCAN+rVV10": {"moments_and_shares": "within VASP's atomic spheres", "nearest_atoms_of_the_replaced_atom_Å": {"Sb": [2.65, 2.65, 2.65, 2.65]}, "by_charge": {"0": {"nearest_atoms_Å": {"Sb": [2.67, 2.67, 2.67, 2.67]}, "guest_off_its_site_Å": 0.05, "largest_move_of_a_host_atom_Å": 0.06, "the_cell's_moment_μB": 2, "moment_on_the_guest_μB": 2.15, "highest_filled_orbital": {"eV": -0.22, "percent_on_the_guest": 6}, "lowest_empty_orbital": {"eV": 0.78, "percent_on_the_guest": 68}}, "-1": {"nearest_atoms_Å": {"Sb": [2.68, 2.68, 2.69, 2.7]}, "guest_off_its_site_Å": 0.18, "largest_move_of_a_host_atom_Å": 0.18, "the_cell's_moment_μB": 3, "moment_on_the_guest_μB": 2.47, "highest_filled_orbital": {"eV": 0.52, "percent_on_the_guest": 67}, "lowest_empty_orbital": {"eV": 1.27, "percent_on_the_guest": 70}}}}, "HSE06": {"moments_and_shares": "Hirshfeld's and Voronoi's, in our DFT code", "nearest_atoms_of_the_replaced_atom_Å": {"Sb": [2.65, 2.65, 2.66, 2.66]}, "by_charge": {"0": {"no_atom_moved_in_this_functional": true, "nearest_atoms_Å": {"Sb": [2.67, 2.68, 2.68, 2.68]}, "guest_off_its_site_Å": 0.05, "largest_move_of_a_host_atom_Å": 0.06, "the_cell's_moment_μB": 2, "moment_on_the_guest_μB": 2.27, "highest_filled_orbital": {"eV": -0.25, "percent_on_the_guest": 4}, "lowest_empty_orbital": {"eV": 1.23, "percent_on_the_guest": 48}}, "-1": {"nearest_atoms_Å": {"Sb": [2.71, 2.71, 2.71, 2.72]}, "guest_off_its_site_Å": 0.18, "largest_move_of_a_host_atom_Å": 0.21, "the_cell's_moment_μB": 3, "moment_on_the_guest_μB": 2.73, "highest_filled_orbital": {"eV": 0.18, "percent_on_the_guest": 36}, "lowest_empty_orbital": {"eV": 1.83, "percent_on_the_guest": 4}}}}, "DD-RSH-CAM": {"moments_and_shares": "Hirshfeld's and Voronoi's, in our DFT code", "nearest_atoms_of_the_replaced_atom_Å": {"Sb": [2.66, 2.66, 2.66, 2.66]}, "by_charge": {"0": {"nearest_atoms_Å": {"Sb": [2.69, 2.69, 2.7, 2.7]}, "guest_off_its_site_Å": 0.05, "largest_move_of_a_host_atom_Å": 0.07, "the_cell's_moment_μB": 2, "moment_on_the_guest_μB": 2.33, "highest_filled_orbital": {"eV": -0.23, "percent_on_the_guest": 3}, "lowest_empty_orbital": {"eV": 1.24, "percent_on_the_guest": 47}}, "-1": {"nearest_atoms_Å": {"Sb": [2.73, 2.73, 2.74, 2.75]}, "guest_off_its_site_Å": 0.2, "largest_move_of_a_host_atom_Å": 0.25, "the_cell's_moment_μB": 3, "moment_on_the_guest_μB": 2.79, "highest_filled_orbital": {"eV": -0.07, "percent_on_the_guest": 20}, "lowest_empty_orbital": {"eV": 1.85, "percent_on_the_guest": 3}}}}}, "structure": {"host": {"relaxed_in": "r²SCAN+rVV10", "relaxed_by": "our DFT code", "cell": {"a": 4.338, "c": 6.129}, "sites": [["Ga", "1a", 0, 0, 0], ["Al", "1c", 0.5, 0.5, 0.5], ["Sb", "2g", 0, 0.5, 0.2487]], "starting_structure": "an ordered model of a disordered alloy, made by putting other elements into a structure from the Materials Project or the Crystallography Open Database and relaxing it with the learned potential PET-OMat"}, "defect_in_r²SCAN+rVV10": {"supercell_vectors_Å": [[-4.338, -8.677, -6.129], [4.338, -8.677, 6.129], [-8.677, 4.338, 6.129]], "the_16_nearest_atoms_from_the_guest_by_charge_Å": {"0": [["Sb", -0.01, 2.21, 1.49], ["Sb", -0.01, -2.22, 1.49], ["Sb", 2.16, 0.0, -1.57], ["Sb", -2.17, -0.01, -1.56], ["Al", 2.17, -2.19, 3.02], ["Al", 2.17, 2.18, 3.02], ["Al", -2.18, 2.18, 3.03], ["Al", -2.18, -2.19, 3.03], ["Ga", 4.34, -0.01, -0.04], ["Ga", -4.35, -0.01, -0.05], ["Ga", 0.0, 4.35, -0.07], ["Ga", 0.01, -4.37, -0.06], ["Al", -2.17, 2.16, -3.12], ["Al", 2.17, 2.16, -3.12], ["Al", 2.17, -2.17, -3.12], ["Al", -2.18, -2.17, -3.12]], "-1": [["Sb", 2.11, -0.02, -1.65], ["Sb", -0.22, 2.15, 1.59], ["Sb", -0.22, -2.17, 1.58], ["Sb", -2.26, -0.03, -1.47], ["Ga", 4.17, 0.0, 0.02], ["Al", 1.96, -2.2, 3.08], ["Al", 1.96, 2.2, 3.09], ["Ga", -0.18, 4.29, 0.04], ["Al", 2.04, 2.17, -3.11], ["Al", 2.03, -2.21, -3.11], ["Ga", -0.16, -4.32, 0.05], ["Al", -2.35, 2.11, -3.03], ["Al", -2.34, -2.16, -3.04], ["Ga", -4.47, -0.03, -0.04], ["Al", -2.36, 2.2, 3.12], ["Al", -2.36, -2.21, 3.11]]}}}, "notes": {"on all the methods": ["Charges from +2 to −2 were calculated, in a supercell of 48 atoms whose images lie 11.5 Å apart. There, at one mean-value k-point, away from Γ, VASP relaxed 35 defect structures with PBEsol, and then, with r²SCAN+rVV10, the best at each charge that the defect held. A relaxation stops, often at its first step in the second functional, once it is predicted to gain under 4 meV more in the first or 8 meV in the second (16 after its first step), and that gain is counted. One that runs out of steps may have up to 50 meV left. The size correction (after Kumagai and Oba) uses a static permittivity of 13.6. Of the structures in PBEsol, 8 began from random distortions, at charges of 0 and −1. Where PBEsol left other forms near the best there, the lowest few were relaxed in r²SCAN+rVV10 too. That stage found no clearly lower state that is counted.", "Only the nearest neighbours are listed, so longer bonds may be left out.", "Every value leaves out spin–orbit coupling, which in r²SCAN+rVV10 narrows the host's gap by 0.21 eV (28%).", "The host was relaxed with its symmetry kept. On a coarser k-mesh that both codes took, VASP's gap with the supercell's PAW files differs from our DFT code's in HSE06 by +0.032 eV (+2.9%), and in DD-RSH-CAM by +0.132 eV (+11.2%). The conduction-band bottom is set by our DFT code's gap, so depths below it from VASP's cells would change by as much against VASP's own.", "DD-RSH-CAM's share of exact exchange comes from the electronic permittivity in r²SCAN, and wasn't made self-consistent. Fitted to the screening in the random-phase approximation on r²SCAN's bands, its inverse range is 1.15 Å⁻¹.", "The search can still miss a lower structure. In 91 settled defects of a random sample, twelve further random starting structures at each charge that they held lowered the least energy at some Fermi level by over 0.1 eV in 11, in r²SCAN's first supercell. The median of those falls was 0.4 eV (17% of the gap), and the largest 1.9 eV. Counting unstable charges too, 27 of 424 states fell by over 0.1 eV. This record's values include no such further random structures.", "To scale any error here, 0.1 eV is 9.1% of this crystal's gap in HSE06. The tests and other runs of ours that the methods' notes cite mostly used earlier builds of the programs."], "on r²SCAN+rVV10": ["Aligned by the mean electrostatic potential, HSE06's valence-band top lies 0.23 eV below r²SCAN+rVV10's, and its conduction-band bottom 0.13 eV above r²SCAN+rVV10's, whose gap is 0.73 eV with the supercell's settings. Unless it is said below, a deep level stays put while those edges move, so its depth changes by that edge's shift.", "With r²SCAN+rVV10, VASP also relaxed the states that are stable or nearly so in a larger supercell, of 96 atoms whose images lie 15.0 Å apart, and corrected them likewise. That changed their energies by +0.09 eV at 0 and +0.09 eV at −1. In that cell they and the perfect crystal were last relaxed with four k-points in place of one, which by itself changed their energies by up to 0.07 eV. The results include those changes, while the structures are the first cell's. Any other charge takes the change of the nearest one that was repeated. Counting from the valence-band top, the first cell alone gave (0/−1) at 0.97 eV.", "At a charge of 0, with two unpaired electrons and 86% of the atoms' spin on one V, it has 4 Sb at 2.67 Å, where Ga had 4 Sb at 2.65 Å. At a charge of −1, with three unpaired electrons and 89% of the atoms' spin on one V, it has 4 Sb at 2.69 Å, where Ga had 4 Sb at 2.65 Å.", "These energies put the crystal 4 meV per atom above its competing phases of other formulas, which is within the functional's error, so it is taken as level with them, which narrows the chemical potentials' range or fixes them.", "Where V has a partly filled d or f shell, its levels are less sure, since r²SCAN misplaces such a shell. At a charge of +2 a state with two unpaired electrons lay lowest in PBEsol, but had some of its charge in a band. So the one that was kept, with no unpaired electrons, may be an excited state, and that charge more stable than it seems.", "No formation energy is given at a charge of +2, where the spin that lay lowest in PBEsol had some of its charge in a band, so that the one that was kept may be an excited state.", "At a charge of −2, where it isn't stable, the last carriers may be the band's own, which only so small a cell holds near the defect. The level (0/−1) lies inside r²SCAN's own conduction band, and would leave the gap if it moved with that edge to HSE06's.", "The chemical potentials rest on energies at 0 K in r²SCAN+rVV10, by our DFT code, of the elements, the host and any competing phases, each relaxed within its symmetry and searched for lower magnetic states in small cells. Those phases were picked from lists of known and predicted crystals by earlier calculations and learned potentials' estimates, so one may have been missed. Unmeasured cells that seem to be only the host with a little of the guest weren't counted.", "The potentials depend on a compound of which our lists have no measured structure. If it isn't really so stable, the defect would usually cost less."], "on HSE06": ["Our DFT code then relaxed the perfect cell and five of the defect's structures in HSE06, on the same lattice but without dispersion forces. The perfect cell's atoms moved by up to 0.01 Å, which gained 0.00 eV, and the defect's structures were given the same moves beforehand. The valence-band top and the gap of 1.09 eV are HSE06's by our DFT code for the crystal's own cell, whose atoms were relaxed likewise, but on a k-mesh and with its symmetry kept. That hardly changed the gap.", "At each structure's end our DFT code searched for a lower electronic state, with the net spin free. The atoms were held in that search, so it can miss a state that is lower only once they have moved. At a charge of +2 it found a state 0.63 eV lower, with a net moment of 2.0 μB, which isn't counted, since a carrier is in a band or a wide orbital there, which gains too much by exchange with itself in so small a cell.", "With r²SCAN+rVV10, VASP also relaxed the states that are stable or nearly so in a larger supercell, of 96 atoms whose images lie 15.0 Å apart, and corrected them likewise. That changed their energies by +0.09 eV at 0 and +0.09 eV at −1. In that cell they and the perfect crystal were last relaxed with four k-points in place of one, which by itself changed their energies by up to 0.07 eV. HSE06 wasn't run in that cell, and its energies at those charges are given the same changes. Any other charge takes the change of the nearest one that was repeated.", "As the Fermi level rises through the gap, the defect's charge goes from 0 to −1. (0/−1) lies 0.74 eV above the valence-band top and 0.35 eV below the conduction-band bottom. No positive state was found to be stable in the gap.", "Counting from the valence-band top, the study from r²SCAN+rVV10's energies, in the same gap, has (0/−1) at 0.97 eV.", "At a charge of 0, with two unpaired electrons and 89% of the atoms' spin on one V, it has 4 Sb at 2.68 Å, where Ga had 4 Sb at 2.65 Å. At a charge of −1, with three unpaired electrons and 90% of the atoms' spin on one V, it has 4 Sb at 2.71 Å, where Ga had 4 Sb at 2.65 Å.", "The defect's own relaxation in HSE06 gained 0.01 eV at +2, 0.00 eV at 0, 0.01 eV at −1 and 0.01 eV at −2.", "At a charge of −1 the defect can capture a hole from the valence-band top, which frees 0.74 eV. The atoms then move, by 3.6 amu^½ Å in mass-weighted distance, and give 0.14 eV to phonons, so the emission peaks at 0.60 eV. By the forces that set off that motion, the phonons' mean energy is 20 meV, and so the Huang–Rhys factor is 7.0. That makes the band 0.13 eV wide at half its height in the cold, and 0.21 eV at 300 K. The two states' parabolas cross 0.63 eV up, which is the classical barrier to capture without light. Any error in HSE06's gap passes into these energies. Stiff modes rule the phonons' mean energy, so the Huang–Rhys factor is a lower bound. This isn't the light of a transition within V's own d or f shells, which wasn't calculated. This hybrid's light, as it's calculated here, wasn't checked against measurement.", "Where V has a partly filled d or f shell, its levels are less sure, since its starting structures and spins come from semilocal functionals, and a hybrid too can misplace such a shell."], "on DD-RSH-CAM": ["Our DFT code then relaxed the perfect cell and five of the defect's structures in DD-RSH-CAM, on the same lattice but without dispersion forces. The perfect cell's atoms moved by up to 0.02 Å, which gained 0.02 eV, and the defect's structures were given the same moves beforehand. The valence-band top and the gap of 1.16 eV are DD-RSH-CAM's by our DFT code for the crystal's own cell, whose atoms were relaxed likewise, but on a k-mesh and with its symmetry kept. That narrowed the gap by 0.01 eV. DD-RSH-CAM's share of exact exchange falls from 100% at short range to 8% at long range, which is the inverse of the crystal's electronic permittivity, and is half way between at 0.4 Å.", "At each structure's end our DFT code searched for a lower electronic state, with the net spin free. The atoms were held in that search, so it can miss a state that is lower only once they have moved. For the states that count it found none more than 0.03 eV lower.", "With r²SCAN+rVV10, VASP also relaxed the states that are stable or nearly so in a larger supercell, of 96 atoms whose images lie 15.0 Å apart, and corrected them likewise. That changed their energies by +0.09 eV at 0 and +0.09 eV at −1. In that cell they and the perfect crystal were last relaxed with four k-points in place of one, which by itself changed their energies by up to 0.07 eV. DD-RSH-CAM wasn't run in that cell, and its energies at those charges are given the same changes. Any other charge takes the change of the nearest one that was repeated.", "As the Fermi level rises through the gap, the defect's charge goes from 0 to −1. (0/−1) lies 0.50 eV above the valence-band top and 0.66 eV below the conduction-band bottom. No positive state was found to be stable in the gap.", "Counting from the valence-band top, the study from r²SCAN+rVV10's energies, in HSE06's gap of 1.1 eV, has (0/−1) at 0.97 eV. That puts (0/−1) 0.12 eV below HSE06's conduction-band bottom.", "At a charge of 0, with two unpaired electrons and 88% of the atoms' spin on one V, it has 4 Sb at 2.69 Å, where Ga had 4 Sb at 2.66 Å. At a charge of −1, with three unpaired electrons and 92% of the atoms' spin on one V, it has 4 Sb at 2.74 Å, where Ga had 4 Sb at 2.66 Å.", "In DD-RSH-CAM some of the charge is in a band at a charge of +2 and −2, so those are left out.", "The defect's own relaxation in DD-RSH-CAM gained 0.01 eV at 0 and 0.03 eV at −1.", "At a charge of 0 the defect can capture an electron from the conduction-band bottom, which frees 0.66 eV. The atoms then move, by 3.7 amu^½ Å in mass-weighted distance, and give 0.17 eV to phonons, so the emission peaks at 0.49 eV. Of that relaxation, 0.02 eV is the correction for the cell's size, mostly for the ions' polarisation beyond it. The motion and its forces are only those within the cell. By the forces that set off that motion, the phonons' mean energy is 20 meV, and so the Huang–Rhys factor is 8.4. That makes the band 0.14 eV wide at half its height in the cold, and 0.22 eV at 300 K. The two states' parabolas cross 0.36 eV up, which is the classical barrier to capture without light. Any error in DD-RSH-CAM's gap passes into these energies. Stiff modes rule the phonons' mean energy, so the Huang–Rhys factor is a lower bound. This isn't the light of a transition within V's own d or f shells, which wasn't calculated. This hybrid's light, as it's calculated here, wasn't checked against measurement. This capture's relaxation rests on one k-point in the first supercell, and has no usable check on more. ", "Where V has a partly filled d or f shell, its levels are less sure, since its starting structures and spins come from semilocal functionals, and a hybrid too can misplace such a shell."]}, "run_times": ["HSE06 single point, with a search for lower states, in our DFT code, 2 runs (48 atoms): 156 to 325 s each on 8 vCPUs (AMD EPYC, Intel Xeon).", "HSE06 relaxation, with a search for lower states, in our DFT code, 6 runs (48 atoms): 306 to 885 s each on 8 vCPUs (AMD EPYC, Intel Xeon).", "HSE06 band edges of the host in our DFT code, 2 runs (4 atoms): 12 to 14 s each on 16 vCPUs (Intel Xeon).", "HSE06 relaxation of the host's own cell in our DFT code (4 atoms): 20 s on 8 vCPUs (Intel Xeon).", "DD-RSH-CAM single point, with a search for lower states, in our DFT code, 2 runs (48 atoms): 342 to 2,232 s each on 8 vCPUs (Intel Xeon).", "DD-RSH-CAM relaxation, with a search for lower states, in our DFT code, 7 runs (48 atoms): 171 to 3,713 s each on 8 vCPUs (AMD EPYC, Intel Xeon).", "DD-RSH-CAM band edges of the host in our DFT code, 2 runs (4 atoms): 16 to 21 s each on 16 vCPUs (Intel Xeon).", "DD-RSH-CAM relaxation of the host's own cell in our DFT code (4 atoms): 11 s on 8 vCPUs (AMD EPYC).", "HSE06 single point of a reference in our DFT code, 2 runs (1 to 4 atoms): 14 to 24 s each on 8 vCPUs (AMD EPYC).", "r²SCAN+rVV10 single point, with a search for lower states, in our DFT code, 3 runs (48 atoms): 61 to 87 s each on 8 vCPUs (AMD EPYC, Intel Xeon).", "r²SCAN+rVV10 single point of a reference in our DFT code, 2 runs (1 to 4 atoms): 3 s each on 8 vCPUs (AMD EPYC)."]}